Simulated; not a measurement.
{"series": "on α-cristobalite SiO₂(101) with 4.9 single silanols per nm²: first MMe₃ binds at O–H and loses Me as CH₄; and in this step N₂H₄ replaces the grafted group's Me with NHNH₂, releasing CH₄", "what_changes": "the central atom M", "about": "These values are gathered from the members' own records, and the series may have further members that aren't given here. A pair of members is compared in the methods that have both. The methods disagree on it if two put it in opposite orders, each by more than any stated margin, and it's otherwise too close to tell if one is within that margin. Signs are counted likewise. A percentage is null where the mean size is within the margin. Agreement between methods doesn't show that they're right.", "quantities": [{"quantity": "the adsorption energy, in eV", "methods_and_checks": ["Plane-wave PAW DFT on slabs in VASP 6.6.1, with no zero-point terms. A learned potential proposed the structures, r²SCAN+rVV10 converged them, and any other method is a single point on those. This sort of step missed our check against measurements. Against 4 measured apparent activation energies, of silanes with silica's OH and of water with Al–CH₃, with zero-point terms added, r²SCAN+rVV10 was off by 0.27 eV on average (31% of their mean size), and too low in 2. On the same structures the error was 0.26 eV (30%) in HSE06-D3(BJ), 0.28 eV (33%) in rev-vdW-DF2, 0.48 eV (56%) in RPBE. Of 5 differences over 0.3 eV between those cases, r²SCAN+rVV10 had the right sign in 3, and was off by 0.45 eV (55%) on average. One reference was measured in supercritical CO₂, and one is our slope through two measured rates. No barrier of a metal precursor, or on a nitride, was checked. As a rough test of energies, one molecule's ligand exchanges in r²SCAN+rVV10 released this share of a whole cycle's measured heat, which includes the film's condensation: 72% for Al₂O₃. These checks, and any counts of repeated searches, are from calculations in our DFT code, another code. On our DFT code's structures for 81 cases, VASP's barriers and energies differed from that code's by a mean 0.016 eV in r²SCAN+rVV10 (1.4% of their mean size), by 0.009 eV or less in HSE06-D3(BJ) and RPBE (under 1%), and by 0.031 eV in rev-vdW-DF2 (3%). In the 38 quickest of 64 cases that were repeated whole, r²SCAN+rVV10's values differed by a median 0.013 eV (1%). But three of those searches ended with another path or site, and had values up to fourfold, or 1.5 eV, apart. RPBE has no dispersion term, so can put a state that dispersion binds, as it does a large adsorbed molecule, far too high. The methods' agreement is therefore also counted without it. A value “on a cluster” is a hybrid's on the slab, corrected to the named method on a cluster that is cut from it, and so isn't independent of that hybrid's."], "members": [{"member": "Ga", "note": "In its adsorbed state a bond of the surface's own has already changed.", "r²SCAN+rVV10": -1.21, "CCSD(T) on a cluster": -1.2, "HSE06-D3(BJ)": -1.18, "rev-vdW-DF2": -1.11, "RPBE": -0.67, "ωB97M-V on a cluster": -1.14}, {"member": "In", "note": "Its own record lists a doubt. In its adsorbed state a bond of the surface's own has already changed.", "r²SCAN+rVV10": -1.04, "CCSD(T) on a cluster": -1.03, "HSE06-D3(BJ)": -1.02, "rev-vdW-DF2": -0.95, "RPBE": -0.55, "ωB97M-V on a cluster": -0.99}], "agreement": {"margin": 0.03, "all methods but CCSD(T) on a cluster and RPBE and ωB97M-V on a cluster": {"on_each_member's_sign": {"agree": 2, "disagree": 0}, "on_each_pair's_order": {"agree": 1, "disagree": 0}}, "all methods": {"on_each_member's_sign": {"agree": 2, "disagree": 0}, "on_each_pair's_order": {"agree": 1, "disagree": 0}}, "HSE06-D3(BJ) against r²SCAN+rVV10": {"on_each_member's_sign": {"agree": 2, "disagree": 0}, "on_each_pair's_order": {"agree": 1, "disagree": 0}, "mean_difference": 0.025, "mean_absolute_difference_as_percent_of_the_mean_size": 2.2, "mean_absolute_difference_in_changes_between_members_as_percent_of_their_mean_size": 5.9}, "rev-vdW-DF2 against r²SCAN+rVV10": {"on_each_member's_sign": {"agree": 2, "disagree": 0}, "on_each_pair's_order": {"agree": 1, "disagree": 0}, "mean_difference": 0.095, "mean_absolute_difference_as_percent_of_the_mean_size": 8.4, "mean_absolute_difference_in_changes_between_members_as_percent_of_their_mean_size": 5.9}, "CCSD(T) on a cluster against r²SCAN+rVV10": {"on_each_member's_sign": {"agree": 2, "disagree": 0}, "on_each_pair's_order": {"agree": 1, "disagree": 0}, "mean_difference": 0.01, "mean_absolute_difference_as_percent_of_the_mean_size": 0.9, "mean_absolute_difference_in_changes_between_members_as_percent_of_their_mean_size": 0.0}, "RPBE against r²SCAN+rVV10": {"on_each_member's_sign": {"agree": 2, "disagree": 0}, "on_each_pair's_order": {"agree": 1, "disagree": 0}, "mean_difference": 0.515, "mean_absolute_difference_as_percent_of_the_mean_size": 45.8, "mean_absolute_difference_in_changes_between_members_as_percent_of_their_mean_size": 29.4}, "ωB97M-V on a cluster against r²SCAN+rVV10": {"on_each_member's_sign": {"agree": 2, "disagree": 0}, "on_each_pair's_order": {"agree": 1, "disagree": 0}, "mean_difference": 0.06, "mean_absolute_difference_as_percent_of_the_mean_size": 5.3, "mean_absolute_difference_in_changes_between_members_as_percent_of_their_mean_size": 11.8}}}, {"quantity": "the reaction energy, in eV", "methods_and_checks": ["Plane-wave PAW DFT on slabs in VASP 6.6.1, with no zero-point terms. A learned potential proposed the structures, r²SCAN+rVV10 converged them, and any other method is a single point on those. This sort of step missed our check against measurements. Against 4 measured apparent activation energies, of silanes with silica's OH and of water with Al–CH₃, with zero-point terms added, r²SCAN+rVV10 was off by 0.27 eV on average (31% of their mean size), and too low in 2. On the same structures the error was 0.26 eV (30%) in HSE06-D3(BJ), 0.28 eV (33%) in rev-vdW-DF2, 0.48 eV (56%) in RPBE. Of 5 differences over 0.3 eV between those cases, r²SCAN+rVV10 had the right sign in 3, and was off by 0.45 eV (55%) on average. One reference was measured in supercritical CO₂, and one is our slope through two measured rates. No barrier of a metal precursor, or on a nitride, was checked. As a rough test of energies, one molecule's ligand exchanges in r²SCAN+rVV10 released this share of a whole cycle's measured heat, which includes the film's condensation: 72% for Al₂O₃. These checks, and any counts of repeated searches, are from calculations in our DFT code, another code. On our DFT code's structures for 81 cases, VASP's barriers and energies differed from that code's by a mean 0.016 eV in r²SCAN+rVV10 (1.4% of their mean size), by 0.009 eV or less in HSE06-D3(BJ) and RPBE (under 1%), and by 0.031 eV in rev-vdW-DF2 (3%). In the 38 quickest of 64 cases that were repeated whole, r²SCAN+rVV10's values differed by a median 0.013 eV (1%). But three of those searches ended with another path or site, and had values up to fourfold, or 1.5 eV, apart. RPBE has no dispersion term, so can put a state that dispersion binds, as it does a large adsorbed molecule, far too high. The methods' agreement is therefore also counted without it. A value “on a cluster” is a hybrid's on the slab, corrected to the named method on a cluster that is cut from it, and so isn't independent of that hybrid's."], "members": [{"member": "Ga", "r²SCAN+rVV10": -0.97, "HSE06-D3(BJ)": -0.86, "rev-vdW-DF2": -0.92, "RPBE": -0.52}, {"member": "In", "note": "Its own record lists a doubt.", "r²SCAN+rVV10": -0.68, "HSE06-D3(BJ)": -0.58, "rev-vdW-DF2": -0.62, "RPBE": -0.54}], "agreement": {"margin": 0.03, "all methods but RPBE": {"on_each_member's_sign": {"agree": 2, "disagree": 0}, "on_each_pair's_order": {"agree": 1, "disagree": 0}}, "all methods": {"on_each_member's_sign": {"agree": 2, "disagree": 0}, "on_each_pair's_order": {"agree": 0, "disagree": 0, "too_close_to_tell": 1}}, "HSE06-D3(BJ) against r²SCAN+rVV10": {"on_each_member's_sign": {"agree": 2, "disagree": 0}, "on_each_pair's_order": {"agree": 1, "disagree": 0}, "mean_difference": 0.105, "mean_absolute_difference_as_percent_of_the_mean_size": 12.7, "mean_absolute_difference_in_changes_between_members_as_percent_of_their_mean_size": 3.4}, "rev-vdW-DF2 against r²SCAN+rVV10": {"on_each_member's_sign": {"agree": 2, "disagree": 0}, "on_each_pair's_order": {"agree": 1, "disagree": 0}, "mean_difference": 0.055, "mean_absolute_difference_as_percent_of_the_mean_size": 6.7, "mean_absolute_difference_in_changes_between_members_as_percent_of_their_mean_size": 3.4}, "RPBE against r²SCAN+rVV10": {"on_each_member's_sign": {"agree": 2, "disagree": 0}, "on_each_pair's_order": {"agree": 0, "disagree": 0, "too_close_to_tell": 1}, "mean_difference": 0.295, "mean_absolute_difference_as_percent_of_the_mean_size": 35.8, "mean_absolute_difference_in_changes_between_members_as_percent_of_their_mean_size": 106.9}}}]}